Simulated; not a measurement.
{"step": "HI* → H* + I*", "covered_by": "I*, 10 in the cell, or 6.3 a nm²", "face": "PtSi(011)", "about": "Part of a network of reactions for the thermal atomic layer deposition of PtSi on itself. The slab was cut from the crystal at rev-vdW-DF2's lattice (a = 5.657, b = 3.626, c = 5.967 Å), and is 8.2 Å thick, with its lowest 50% of atoms held and Si outermost. In rev-vdW-DF2 it had the lowest surface energy of 37 endings of 9 low-index faces that aren't polar, each in its smallest cell, at chemical potentials midway between those of the film's equilibria with its two neighbouring solids. In rev-vdW-DF2's tests of this slab with Cl, CO and an adatom, a finer k-mesh than the energies' moved an energy of adsorption by up to 0.02 eV (1.4%), and more held layers by 0.11 eV (9.7%), where the percentages are of those energies' mean size.", "method": "Plane-wave PAW DFT in our DFT code. rev-vdW-DF2 made the structures and vibrations, from starts that learned potentials proposed, and r²SCAN+rVV10, optB88-vdW and RPBE are single points on those structures. optB88-vdW is close kin to rev-vdW-DF2, so their agreement shows little. RPBE has no dispersion, so it binds large fragments too weakly, to the slab and to each other. A star marks what is adsorbed. Energies are electronic, with no zero-point energy unless they say so. PET-MAD ran with D3 dispersion. The slab is Pt48Si48, with its lowest 48 atoms held, in a cell of 1.58 nm² by 27.5 Å, with a dipole correction. Its k-mesh is 2×2 shifted for structures and 2×2 shifted for energies, which are extrapolated from a Gaussian smearing of 0.2 eV. Each energy had a search for lower electronic states. rev-vdW-DF2's also tested for a magnet, and the other methods have spin only where it found one. In a bond or a structure the slab's atoms are marked (s) and the layer's (l), and z is from the slab's highest atom under the layer alone. Atoms count as bonded within 1.22 times the sum of their covalent radii plus 0.1 Å, and hollows of different stacking aren't told apart. Wavenumbers are with the slab held still, so by the reduced mass the stretch of a bond to one of its atoms is too low, by up to about half where that atom is much the lighter. The layer is held still too, so the stretch of a heavy atom's bond to one of its light atoms can be several times too low. The layer's copies are spectators, and whatever the equation names is added to them. Every structure has that same count, which stay whole on the slab but are arranged anew, and its energy is taken against the layer alone, as its own search arranged it, which needn't be the lowest way. What is added can squeeze the spectators into the rest of a small cell, which can cost more than on a wide face at this coverage. Only a metal atom that is added, bare or in a complex, may bond to spectators, and not if one of its ligands is their like. Any other bond to one counts as another species, and so as another step. Whether such a layer would form, or last at a process's temperature, isn't tested here. Each reactant and product is at its lowest found, in a cell of its own with the whole layer.", "the_layer_alone_in_rev-vdW-DF2": {"copies_by_their_bonds": {"I to 1 Si": 8, "I to 2 Pt and 1 Si": 2}}, "search": "The learned potential PET-MAD began 18 scans and 40 guesses with the bonds half made, tried tops in 64 further arrangements of the spectators, and refined the lowest. DFT tried 3 of its lowest paths, and a lower one may exist. Moves between sites, of the spectators too, are taken to be faster than the step.", "known_errors": ["Against 15 barriers of small molecules on Ru, Rh, Ir and NiAl, derived from measurements (three are those of functionals that match molecular beams, one of them RPBE), the mean absolute error was 0.41 eV (46% of the mean size) in rev-vdW-DF2, 0.50 (55%) in r²SCAN+rVV10, 0.35 (39%) in optB88-vdW and 0.16 (18%) in RPBE. On average rev-vdW-DF2 put the 7 from the gas 0.56 eV (77%) too low, the 5 splittings on the surface 0.29 eV (31%) too low and the 3 recombinations 0.28 eV (22%) too high. In rev-vdW-DF2, 29 differences between them of over 0.2 eV (0.87 on average) were 58% off, and 86% had the right sign. So rev-vdW-DF2 missed our pass mark (0.2 eV and 25%, with differences under 50% off and 85% right in sign). RPBE met it. Trends between faces are barely tested. No measured case had a halogen, a precursor or a large ligand, or was on Mo or a silicide.", "That check is of clean faces. Among spectators only two values were checked, water's binding among O on Ru and CO's barrier to burning among O on Rh (with 0.44 of a layer, against the measured 0.5), and the mean absolute error was 0.18 eV (20% of the mean size) in rev-vdW-DF2, 0.33 (37%) in r²SCAN+rVV10, 0.18 (21%) in optB88-vdW and 0.27 (30%) in RPBE. These are too few for a pass.", "A lower arrangement may exist. A fragment that is no step's reactant has seldom had such a start.", "Of 161 random states and tops on covered faces, a search twice as long from another seed found one lower by over 0.1 eV for 29 (18%), by 1.12 eV at most, and only a higher one for 25. It found one for 1 of the 2 that had none.", "In 14 random cases with no spin in the narrower cells, VASP's r²SCAN+rVV10 gave the saddles' heights over their two ends within 0.008 eV of this program's on average (1.0% of their mean size), and 0.04 eV at worst."], "outcome": "The top is a saddle that was converged on DFT's forces, with a negative curvature along its mode. DFT relaxations from its two sides gave the structures before and after it. Those could stop at 0.05 eV/Å, so either may be a shelf and no true minimum.", "top_above_the_reactants_eV": {"covered": {"rev-vdW-DF2": 0.8, "r²SCAN+rVV10": 0.85, "optB88-vdW": 0.94, "RPBE": 1.69, "range": "0.89 eV, 83% of their mean size (0.14 eV without RPBE)"}, "clean": {"rev-vdW-DF2": -0.01, "r²SCAN+rVV10": 0.0, "optB88-vdW": 0.01, "RPBE": 0.07}}, "top_above_the_free_molecule_eV": {"covered": {"rev-vdW-DF2": 0.55, "r²SCAN+rVV10": 0.57, "optB88-vdW": 0.63, "RPBE": 1.74, "range": "1.19 eV, 136% of their mean size (0.08 eV without RPBE)", "signs": "agree"}, "clean": {"rev-vdW-DF2": -0.29, "r²SCAN+rVV10": -0.31, "optB88-vdW": -0.33, "RPBE": 0.19}}, "top_above_the_products_eV": {"covered": {"rev-vdW-DF2": 0.78, "r²SCAN+rVV10": 0.84, "optB88-vdW": 0.86, "RPBE": 0.86, "range": "0.08 eV, 10% of their mean size (0.08 eV without RPBE)"}, "clean": {"rev-vdW-DF2": 1.95, "r²SCAN+rVV10": 2.3, "optB88-vdW": 1.95, "RPBE": 2.07}}, "reaction_energy_eV": {"covered": {"rev-vdW-DF2": 0.02, "r²SCAN+rVV10": 0.01, "optB88-vdW": 0.08, "RPBE": 0.83, "range": "0.82 eV, 349% of their mean size (0.07 eV without RPBE)", "signs": "too near zero to tell"}, "clean": {"rev-vdW-DF2": -1.96, "r²SCAN+rVV10": -2.3, "optB88-vdW": -1.94, "RPBE": -2.0}}, "rise_of_the_top_from_the_clean_face_eV": {"rev-vdW-DF2": 0.84, "r²SCAN+rVV10": 0.88, "optB88-vdW": 0.96, "RPBE": 1.55, "range": "0.71 eV, 67% of their mean size (0.12 eV without RPBE)", "signs": "agree"}, "rates": {"about": "By transition-state theory, at kT/h over the highest in free energy of the top and the two sides, with no tunnelling, diffusion or count of equivalent paths. Where two fragments meet, a constant is per site, and is to be multiplied by both coverages. The adsorbate's atoms vibrate harmonically on a rigid slab, with imaginary modes and those under 50 cm⁻¹ raised to that, which understates the entropy of what is loosely bound. They leave out the layer's own vibrations and the entropy of its arrangements.", "°C": [200, 300, 400], "forward": {"rev-vdW-DF2_zero_point_change_to_the_top_eV": -0.05, "rev-vdW-DF2_prefactor_over_the_top_at_300_°C_per_s": "3.1e+11", "log10_rate_constant_per_s": {"rev-vdW-DF2": [3.5, 4.9, 5.9], "r²SCAN+rVV10": [3.1, 4.5, 5.6], "optB88-vdW": [2.1, 3.7, 4.9], "RPBE": [-5.9, -2.9, -0.8], "range": [9.4, 7.8, 6.7], "range_without_RPBE": [1.4, 1.2, 1.0]}}, "backward": {"rev-vdW-DF2_zero_point_change_to_the_top_eV": -0.1, "rev-vdW-DF2_prefactor_over_the_top_at_300_°C_per_s": "5.2e+12", "log10_rate_constant_per_s": {"rev-vdW-DF2": [5.4, 6.7, 7.6], "r²SCAN+rVV10": [4.8, 6.2, 7.2], "optB88-vdW": [4.6, 6.0, 7.1], "RPBE": [4.6, 6.0, 7.1], "range": [0.8, 0.7, 0.5], "range_without_RPBE": [0.8, 0.7, 0.5]}}, "from_the_gas": {"about": "Of an ideal gas that is trapped at every collision, and then either leaves or takes this step, on 15 sites a nm². It assumes a free way to where the path begins, which may be a ready hole in the layer, so the real chance may be orders of magnitude lower.", "collisions_per_site_and_s_at_10_Pa": [7100.0, 6500.0, 6000.0], "log10_chance_per_collision_if_the_way_in_is_free": {"rev-vdW-DF2": [-8.8, -7.7, -6.9], "r²SCAN+rVV10": [-9.0, -7.9, -7.1], "optB88-vdW": [-9.6, -8.4, -7.5], "RPBE": [-21.5, -18.2, -15.9], "range": [12.7, 10.5, 9.0], "range_without_RPBE": [0.8, 0.7, 0.6]}}}, "in_rev-vdW-DF2": {"apart": {"HI*": "it lies clear of the slab", "H*": "H to 1 Pt", "I*": "I to 2 Pt and 1 Si"}, "along_the_path": {"before": {"eV_against_the_top_on_the_structures_mesh": -0.05, "parting_I1–H2_Å": 1.67, "bonded": "I to 1 Pt"}, "top": {"eV_against_the_top_on_the_structures_mesh": 0.0, "parting_I1–H2_Å": 1.82, "bonded": "I to 1 Pt"}, "after": {"eV_against_the_top_on_the_structures_mesh": -0.74, "parting_I1–H2_Å": 3.39, "bonded": "I to 1 Pt and 1 Si; H to 1 Pt"}}, "at_the_top": {"bonds_to_the_slab_Å": {"I1–Pt(s)": [2.89]}, "own_bonds_Å": {"I1–H2": 1.82}, "bader_charge_e": 0.07, "bader_charges_e": {"I1": 0.06, "H2": 0.01}, "work_function_eV": {"the_layer_alone": 4.95, "with_it": 4.91}, "wavenumbers_cm-1": "134i 68 95 396 503 748", "to_the_nearest_spectators_Å": ["I1–I(l) 3.57", "I1–I(l) 3.69", "I1–I(l) 3.80"], "structure_Å": "I1 0.00 0.00 1.37; H2 0.14 -1.55 0.42; Pt(s) -0.11 1.32 -1.20; I(l) 2.83 -2.00 2.23; I(l) 0.32 3.59 2.13; I(l) -3.31 1.81 1.82"}}, "notes": ["On the clean face, the saddle's mode hardly changes the reacting I–H distance, so it's mainly another motion, such as a turn, a slide or an approach to the slab."], "doubts": ["Some of these results are doubtful; see the notes after them."], "notes_on_the_results": {"doubts": ["HI*, with the layer, moves an atom of the slab by about 0.78 Å, so it doesn't simply lie on the face as that was cut.", "In rev-vdW-DF2 3 of 5 starts of HI* on the clean face didn't stay as they were. The lowest of those became H* + I*, 1.10 eV below the given state, which may be short-lived.", "H*, with the layer, moves an atom of the slab by about 0.93 Å, so it doesn't simply lie on the face as that was cut.", "I*, with the layer, moves an atom of the slab by about 0.82 Å, so it doesn't simply lie on the face as that was cut.", "The top, with the layer, moves an atom of the slab by about 0.8 Å, so it doesn't simply lie on the face as that was cut."]}, "run_times": ["a search for a fragment's layers with the learned potential PET-MAD (116 atoms): 3,617 s on 16 vCPUs (AMD EPYC).", "anneals by molecular dynamics, and relaxations with a learned potential, and not DFT (106 atoms): 83 s on one shared H100.", "relaxations with a learned potential, and not DFT (106 atoms): 2 s on one shared H100.", "rev-vdW-DF2 relaxation of a slab in our DFT code, 5 runs (106 atoms): 125 to 218 s each on 16 vCPUs (AMD EPYC).", "rev-vdW-DF2 single point on a slab in our DFT code, with a search for lower electronic states, 4 runs (106 to 108 atoms): 45 to 988 s each on 16 vCPUs (AMD EPYC, Intel Xeon).", "a search for a fragment's poses with the learned potential PET-MAD (98 atoms): 168 s on 16 vCPUs (AMD EPYC).", "a search for a step's saddles with the learned potential PET-MAD, 2 runs (98 to 108 atoms): 977 to 2,631 s each on 16 vCPUs (AMD EPYC, Intel Xeon).", "a search for a fragment's poses among spectators with the learned potential PET-MAD (108 atoms): 1,269 s on 16 vCPUs (Intel Xeon).", "rev-vdW-DF2 search for a saddle and its ends in our DFT code, with the learned potential PET-MAD choosing the steps (108 atoms): 2,487 s on 16 vCPUs (Intel Xeon).", "r²SCAN+rVV10 single point on a slab in our DFT code, with a search for lower electronic states, 2 runs (106 to 108 atoms): 259 to 371 s each on 16 vCPUs (Intel Xeon).", "optB88-vdW single point on a slab in our DFT code, with a search for lower electronic states, 2 runs (106 to 108 atoms): 50 to 110 s each on 16 vCPUs (AMD EPYC, Intel Xeon).", "RPBE single point on a slab in our DFT code, with a search for lower electronic states, 2 runs (106 to 108 atoms): 37 to 168 s each on 16 vCPUs (AMD EPYC, Intel Xeon).", "rev-vdW-DF2 force constants of an adsorbate by finite differences in our DFT code (108 atoms): 284 s on 16 vCPUs (AMD EPYC)."]}